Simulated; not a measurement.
{"formula": "Zn(IO3)(OH)", "space_group": "Cc", "property": "Bader charges", "method": {"name": "r²SCAN+rVV10, with Bader's analysis of the density", "program": "our DFT code", "known_error": "In our tests on over 100 crystals, our DFT code's and VASP's mean charges of an element differed by 0.01 e in the median, and by about 0.3 e at most, in perchlorates, where our DFT code's match a calculation with all the electrons."}, "notes": ["Sites are numbered by element in the order of the structure's list, and are given only where an element's atoms differ by 0.05 e or more.", "A Bader charge is not an oxidation state: in a salt it's usually smaller, and in an alloy it also counts how the atoms share the space.", "Our own script averages the atoms' charges, and gives any maximum of the density on a bond between two like atoms of a non-metal or metalloid to those atoms.", "The values leave out spin–orbit coupling.", "The remaining notes are on the crystal's structure and ground state.", "The gap in r²SCAN+rVV10 is typically 20 to 30% too narrow, by our tests."], "values": {"mean_charges_e": {"Zn": 1.39, "H": 0.6, "I": 2.68, "O": -1.17}, "charges_of_unlike_sites_e": {"O1": -1.14, "O2": -1.15, "O3": -1.15, "O4": -1.23}, "mean_basin_volumes_Å3": {"Zn": 10.2, "H": 2.7, "I": 17.5, "O": 16.3}}, "structure": {"cell": {"a": 5.522, "b": 11.221, "c": 6.261, "beta": 96.69}, "sites": [["Zn", "4a", 0, 0.0451, 0], ["H", "4a", 0.2035, 0.4356, 0.7538], ["I", "4a", 0.3845, 0.1808, 0.7186], ["O", "4a", 0.1517, 0.343, 0.406], ["O", "4a", 0.1518, 0.1927, 0.9026], ["O", "4a", 0.3267, 0.0278, 0.6291], ["O", "4a", 0.3799, 0.4301, 0.7813]], "relaxed_in": "r²SCAN+rVV10", "starting_structure": "a calculated one from the Materials Project"}, "ground_state": {"method": "r²SCAN+rVV10", "program": "our DFT code", "energy_above_hull_meV_per_atom": 56, "magnetic_order": "none"}, "notes_on_the_results": {"notes": ["The remaining notes are on the crystal's structure and ground state.", "Another structure of this formula, in space group Cc too but with its atoms arranged differently, lies 6 meV per atom below the crystal."]}, "run_times": {"this_property": ["Our DFT code, r²SCAN+rVV10 single point with Bader charges (14 atoms, 240 k-points): 18 s on 16 vCPUs (AMD EPYC)."]}}